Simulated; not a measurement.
{"property": "core-level binding energies and their shifts (XPS)", "surface": "Si(100)-(2×1), with one NH₂ and one H on each dimer, and every NH₂ on the same side of the row", "species": "ClF3 (chlorine trifluoride), adsorbed whole. Its Cl is bonded to 1 N of the surface. It accepts 2 hydrogen bonds.", "structure_from": "r²SCAN+rVV10 in our DFT code relaxed it, after a search with a learned potential. It's the lowest structure found in which the adsorbate stays whole, but the search also met a lower product of a reaction. In that functional it lies at -1.21 eV from the clean slab and the free adsorbate.", "series": ["Core levels after adsorption of fluorinating gases on Si(100)-(2×1), with one NH₂ and one H on each dimer, and every NH₂ on the same side of the row, changing the gas", "Core levels after adsorption of the compounds MF3 on Si(100)-(2×1), with one NH₂ and one H on each dimer, and every NH₂ on the same side of the row, changing the central atom M", "Core levels after adsorption of ClF3 on Si(100), changing how the surface is ended"], "slab": "The slab was cut from the bulk crystal, with 7 atomic layers and an H-capped back. The lowest 2 layers and their H are held. The top's arrangement is the lowest in DFT of several that annealing with the learned potential PET-MAD-S proposed. Here its cell has 56 Si, 28 H, 4 N, Cl and 3 F in all, on 1.18 nm², which makes 0.85 of the added species per nm².", "definition": "A binding energy is the energy that takes one electron out of that atom's core shell, with the other electrons relaxed and the nuclei held, as in the main line of an X-ray photoelectron spectrum (XPS). It counts from the clean face's vacuum level, with the substrate's own lines held where they are on the clean face, as spectra are aligned in practice. A measured spectrum counts from the sample's Fermi level, and so lies several eV lower, so it's the distances between the lines here, the substrate's included, that compare with one. A shift is this line less the other, so that a positive one is a higher binding energy. Its initial-state part is the change in the depth of the shell's Kohn–Sham level without a hole, and its final-state part is the rest, which is negative where the hole is better screened. Satellites, multiplets and vibrations are left out.", "method": "Plane-wave PAW DFT in VASP 6.6.1, in r²SCAN, HSE06 and PBEsol, all on that one structure, with a cutoff of 450 eV, real-space projectors, Gaussian smearing of 0.05 eV, a shifted 2×2 mesh, and the Coulomb kernel cut off across the vacuum. The PAW files are Si_GW, H, N_GW, Cl_GW and F. Each energy is the difference of two self-consistent total energies, with and without the hole (ΔSCF). The hole is spherical and has no spin, and the rest of the core is frozen. The runs have no spin. The electron leaves the slab. Our own classical correction turns the thin slab, with a hole in every cell, into a thick solid with one hole. It treats the hole as a charge in a layered dielectric (after Komsa and Pasquarello, Phys. Rev. Lett. 110, 095505, 2013), whose permittivity is the slab's own answer to a field in r²SCAN. With a hole the bands' fillings are held, with few or no empty bands, so VASP's warnings of too few bands and of their order are expected. The energy is minimised until a step gains under 3 meV, or for at most 16 steps (twice, if those still gain over 30), in PBEsol from the ground state's orbitals, and then in each other functional from the last one's. That aims at the state which grows out of the ground state, though where the hole pulls an empty level down, electrons can drift into it. HSE06 took one point of that mesh, plus r²SCAN's change from there to the whole mesh. Charges are Bader's, from critic2, and count the hole's own. They're only a rough guide to a shift, since a hole makes its atom's basin swell, and the border between two atoms of one element moves easily. So a species' gain of Bader electrons overstates what the hole draws from the slab, most of all where its atom is bonded to the surface. A bond here is a distance within about 0.4 Å of the sum of two covalent radii.", "scale": "The calculation gives only differences, so each functional is made to match one measured line of each element, which no shift depends on: Cl 2p3/2 at 207.39 eV in HCl gas (as given by Beach, 1985); F 1s at 694.31 eV in HF gas (as given by Beach, 1985); N 1s at 405.52 eV in NH3 gas (as given by Jana and Herbert, 2023); Si 2p3/2 at 107.1 eV in SiH4 gas (our estimate from the 107.3 eV that Ozaki et al., 2016 give for Si 2p, which we take for the doublet's centre).", "known_errors": "Our lab check was on bare and ended faces of Si, Ge, diamond and SiC, small organic molecules on Si and Ge, and bare III–V faces. r²SCAN missed 31 measured shifts between two lines of one element in one sample by 0.12 eV on average, or 25% of their mean size (HSE06 by 0.12 eV and PBEsol by 0.14 eV), and by 0.6 at most, and had the right sign in 24 of the 25 of 0.2 eV or more. It missed 6 distances between lines of unlike elements by 0.17 eV on average, or 0.06% (HSE06 by 0.16 eV and PBEsol by 0.24 eV), and by 0.3 at most. In a change of those from one species or surface to another it missed by 0.23 eV, or 25% of the changes' mean size. That met our own marks. On the molecules by which we chose the PAW files, r²SCAN's shifts differed on average from those of all-electron PySCF, whose whole core relaxes, by 0.09 eV for Cl (3%; 7 molecules; 0.03 eV in the final-state part alone), 0.03 eV for F (3%; 8 molecules; 0.01 eV in the final-state part alone), 0.04 eV for N (1%; 8 molecules; 0.02 eV in the final-state part alone) and 0.18 eV for Si (7%; 6 molecules; 0.11 eV in the final-state part alone). In tests on a few insulators and semiconductors, a line moved by 0.03 eV on average and 0.16 at most with the holes twice as far apart, at the same coverage (21 holes, in PBEsol); by 0.03 eV on average and 0.10 at most with a thicker slab (9 holes, in PBEsol); by 0.01 eV on average and 0.08 at most with a finer k-mesh (15 holes, in PBEsol); by 0.03 eV on average and 0.13 at most with a cutoff of 600 eV and exact projectors (9 holes, in r²SCAN). No shift of a surface species from a free molecule was checked against measurements, and such a one also has the error of the face's vacuum level. The lines are for this coverage, and include the field of the species in the other cells. In three PBEsol tests outside metals, a quarter of the coverage moved a line by 0.14 to 0.37 eV, or 14 to 27% of the species' change to the vacuum level. A line also depends on its structure: bonds 0.02 Å shorter moved one molecule's Hf 4f by 0.22 eV.", "substrate": {"about": "Its own lines are of a hole on one atom near the clean slab's middle, which is only 6 Å under its outermost atoms, moved by their initial-state shifts to the mean of that element's atoms there.", "binding_energy_eV": {"Si 2p3/2": {"r²SCAN": 103.25, "HSE06": 103.36, "PBEsol": 103.39}}, "standard_deviation_of_those_atoms'_levels_in_r²SCAN_eV": {"Si": 0.16}, "electronic_permittivity_in_the_slab's_middle_in_r²SCAN": 11.4, "change_of_the_vacuum_level_from_the_clean_face's_in_r²SCAN_eV": 0.59}, "lines": [{"line": "Cl 2p3/2", "atom": "Cl1", "which_is": "Cl in ClF3, bonded to 3 F, and to N of the surface", "atoms_like_it_with_itself": 1, "bond_lengths_ang": {"F": [1.79, 1.81, 1.83], "surface N": [2.05]}, "height_over_the_clean_face's_outermost_heavy_atom_ang": 0.8, "rerun": "So r²SCAN and HSE06 were run again from r²SCAN's own ground state, which stops sooner, with less of that transfer, and those are the values here. Where a transfer is real, the first value may be the better one. PBEsol's correction for the images takes the new dipole too. At first r²SCAN gave 206.61 eV.", "doubt": "Its energy was slow to settle, probably as electrons drifted into a level that the hole pulls down. So every functional's value may include some or all of that transfer, and a measured line may be split, or lie higher. ", "binding_energy_eV": {"r²SCAN": 206.95, "HSE06": 207.41, "PBEsol": 206.7}, "shifts": [{"from": "free ClF3's Cl bonded to 3 F", "eV": {"r²SCAN": -5.84, "HSE06": -5.71, "PBEsol": -5.88}, "initial-state_part_in_r²SCAN_eV": -2.3, "final-state_part_in_r²SCAN_eV": -3.54}], "in_r²SCAN": {"bader_charge_without_and_with_the_hole_e": [1.04, 0.99], "species'_gain_of_bader_electrons_with_the_hole": 0.67, "correction_for_the_hole's_images_already_included_eV": 2.59}}, {"line": "F 1s", "atom": "F2", "which_is": "F in ClF3, bonded to Cl", "atoms_like_it_with_itself": 3, "bond_lengths_ang": {"Cl": [1.83]}, "hydrogen_bonds": ["accepted from N, 2.13 Å from the H"], "height_over_the_clean_face's_outermost_heavy_atom_ang": 0.0, "rerun": "So r²SCAN and HSE06 were run again from r²SCAN's own ground state, which stops sooner, with less of that transfer, and those are the values here. Where a transfer is real, the first value may be the better one. PBEsol's correction for the images takes the new dipole too. At first r²SCAN gave 688.04 eV.", "doubt": "Its energy was slow to settle, probably as electrons drifted into a level that the hole pulls down. So every functional's value may include some or all of that transfer, and a measured line may be split, or lie higher. ", "binding_energy_eV": {"r²SCAN": 688.22, "HSE06": 688.12, "PBEsol": 688.24}, "shifts": [{"from": "free ClF3's F bonded to Cl (the mean of 3 such atoms, at 693.16 eV in r²SCAN, which lie from 692.35 to 694.77)", "eV": {"r²SCAN": -4.94, "HSE06": -5.0, "PBEsol": -4.94}, "initial-state_part_in_r²SCAN_eV": -2.46, "final-state_part_in_r²SCAN_eV": -2.48}], "in_r²SCAN": {"bader_charge_without_and_with_the_hole_e": [-0.54, 0.03], "species'_gain_of_bader_electrons_with_the_hole": 0.25, "range_of_the_like_atoms'_initial-state_shifts_from_this_one_eV": [-0.16, 0.14], "correction_for_the_hole's_images_already_included_eV": 2.79}}, {"line": "N 1s", "atom": "N3", "which_is": "surface N bonded to 2 H and Si, and to Cl of the species", "atoms_like_it_with_itself": 1, "bond_lengths_ang": {"H": [1.02, 1.03], "Si": [1.83], "species Cl": [2.05]}, "hydrogen_bonds": ["donated to N, 2.10 Å from the H"], "height_over_the_clean_face's_outermost_heavy_atom_ang": 0.0, "binding_energy_eV": {"r²SCAN": 403.76, "HSE06": 403.82, "PBEsol": 403.72}, "in_r²SCAN": {"bader_charge_without_and_with_the_hole_e": [-1.36, -1.34], "correction_for_the_hole's_images_already_included_eV": 2.75}}], "agreement_of_the_functionals": {"shifts_whose_sign_they_agree_on": 2, "shifts_whose_sign_they_disagree_on": 0, "their_mean_span": "0.12 eV, or 2% of the shifts' mean size"}, "clean_face's_top_atoms'_binding_energies_in_r²SCAN_eV": ["N bonded to 2 H and Si, 0.0 Å deep: 402.50"], "structure": {"about": "In Å, with z along the outward normal. The atoms with lines are numbered, and the rest of the species and the slab's nearest atoms follow.", "cell_ang": [[10.872, 0.0, 0.0], [0.0, 10.872, 0.0], [0.0, 0.0, 23.0]], "atoms": ["Cl1 0.00 0.00 0.00", "F2 0.65 1.50 -0.82", "N3 1.59 -1.01 -0.82", "F -0.46 -1.61 0.71", "F -1.35 0.83 0.83", "H 1.62 -1.79 -0.17", "H 2.36 -0.36 -0.62", "Si 1.62 -1.49 -2.58", "H -1.44 -3.04 -0.31", "H 2.75 1.85 -0.71", "H -1.93 1.95 -1.08", "N 3.61 1.33 -0.83", "N -1.91 -3.69 -0.92", "H 0.90 4.61 -1.08", "H 3.61 -3.52 -1.14", "Si 3.28 -3.22 -2.57", "Si 2.48 0.33 -3.78", "Si -2.22 2.28 -2.50", "Si -0.40 3.19 -3.68", "H -2.47 -4.36 -0.41"]}, "run_times": ["the ground state of a slab in VASP, in PBEsol and then r²SCAN, with its answer to a field (92 atoms): 421 s on 16 vCPUs (Intel Xeon).", "the ground state of a slab in VASP, in PBEsol and then r²SCAN and then HSE06 (92 atoms): 465 s on 16 vCPUs (Intel Xeon).", "a core hole of a slab in VASP, in PBEsol and then r²SCAN, 3 runs (92 atoms): 268 to 488 s each on 16 vCPUs (AMD EPYC).", "a core hole of a slab in VASP, in PBEsol and then r²SCAN and then HSE06, 3 runs (92 atoms): 450 to 576 s each on 16 vCPUs (AMD EPYC, Intel Xeon).", "a core hole of a slab in VASP, in r²SCAN, 2 runs (92 atoms): 319 to 371 s each on 16 vCPUs (AMD EPYC, Intel Xeon).", "a core hole of a slab in VASP, in r²SCAN and then HSE06, 2 runs (92 atoms): 654 to 843 s each on 16 vCPUs (AMD EPYC)."]}